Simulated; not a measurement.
{"formula": "K2TcN3", "space_group": "Cmcm", "property": "spin–orbit splittings at the band edges", "method": {"name": "r²SCAN with spin–orbit coupling", "program": "dft", "known_error": "In our tests on 11 semiconductors with no atom heavier than tellurium, r²SCAN's split-off energies were typically 5% under the measured ones (in Carrier and Wei, arXiv:cond-mat/0403409), while its gaps are usually too narrow, and its spin splittings have had only one test against measurement (Sakano et al., arXiv:1205.3005)."}, "notes": ["The bands, and so the gap, were made self-consistent with spin–orbit coupling, with no atom moved.", "The crystal has an inversion, which with time reversal keeps every level twofold, so no band's spins are split.", "Coordinates of k are in the reciprocal axes of the conventional cell."], "values": {"r²SCAN_gap_without_the_coupling_eV": 0.62, "r²SCAN_gap_with_the_coupling_eV": 0.62, "valence_top_at": "near k = (0, 0.5, 0)", "conduction_bottom_at": "zone-boundary point k = (1, 0, 0)", "valence_spin_splitting_meV": 0, "valence_spin_splitting_coefficient_α_eV_Å": 0, "conduction_spin_splitting_meV": 0, "conduction_spin_splitting_coefficient_α_eV_Å": 0}, "structure": {"cell": {"a": 11.836, "b": 6.79, "c": 5.977}, "sites": [["K", "8g", 0.1516, 0.2879, 0.25], ["Tc", "4c", 0, 0.8345, 0.25], ["N", "4a", 0, 0, 0], ["N", "8g", 0.1201, 0.6886, 0.25]], "relaxed_in": "r²SCAN", "starting_structure": "a calculated one from the Alexandria database"}, "ground_state": {"method": "r²SCAN", "program": "dft", "energy_above_hull_meV_per_atom": 12, "magnetic_order": "none"}, "notes_on_the_results": {"notes": ["Without the coupling, neither edge is a threefold level that lies clear of the other bands, so no split-off energy is given.", "The remaining notes are on the crystal's structure and ground state.", "The crystal's relaxation began in space group Cmc2_1 with 12 atoms in the primitive cell, and ended within 0.03 Å of the higher symmetry of space group Cmcm.", "At its size, the gap in r²SCAN is typically 20 to 40% too narrow, by our tests, and can be under half the real one."]}, "run_times": {"this_property": ["r²SCAN+SOC single point with band energies (12 atoms, 72 k-points, with a search for the band edges over many further k-points): 21 s on 16 vCPUs (Intel Xeon)."]}}